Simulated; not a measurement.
{"formula": "Au5Zn5Al2", "space_group": "R-3m", "property": "relaxed structure and formation energy", "method": {"name": "r²SCAN", "program": "our DFT code", "known_error": "On alloys and other crystals with few anions or none in our tests, it missed measured formation enthalpies by 0.05 eV per atom and volumes by 1.5% on average. Its competing phases and elements may have used any of our builds. Put on one zero, their energies agreed within 0.13 meV per atom in nine of ten, but about one magnetic run in fifty ended in another state."}, "notes": ["DFT took every step of the relaxation. No distortion of lower symmetry was looked for, except any that an order of spins or orbitals brings, so the crystal may be unstable against one.", "The values with spin–orbit coupling rest on a further run, with no atom moved. All the others leave it out. In our tests on six compounds, our DFT code and VASP differed by 0.01 eV per atom on average in the coupling's effect on the formation energy.", "The hull is built from a list of measured and predicted phases of these elements, in the same method. Most of those were relaxed by a learned potential and then loosely by DFT, which in a few left the potential's cell as it was.", "In our tests the cohesive energies of 22 transition metals missed by 0.4 eV per atom on average, and a compound carries its elements' errors in proportion.", "The states at the Fermi level are averaged over about 0.1 eV.", "A label such as Au1 counts that element's sites, in the structure's order.", "The formation energy is relative to fcc Au, hcp Zn and fcc Al.", "Our list of phases has no other structure of this formula, so none was compared."], "caution": "Some of these results are doubtful; see the notes after them.", "values": {"formation_energy_eV_per_atom": -0.216, "energy_above_hull_meV_per_atom": 84, "cohesive_energy_eV_per_atom": 2.85, "band_gap_eV": 0.0, "states_at_fermi_level_per_eV_per_atom": 0.23, "unenhanced_sommerfeld_coefficient_mJ_per_K2_per_mol_of_atoms": 0.54, "density_g_per_cm3": 11.48, "volume_Å3_per_atom": 16.46, "magnetic_order": "none", "formation_energy_with_spin_orbit_eV_per_atom": -0.231, "band_gap_with_spin_orbit_eV": 0.0, "states_at_fermi_level_with_spin_orbit_per_eV_per_atom": 0.23, "dimensions_of_bonding": 3, "is_polar": false, "nearest_neighbours_Å": {"Au–Al": 2.49, "Au–Zn": 2.65}, "neighbours": {"Au1": "2 Al at 2.68 Å, 6 Zn at 2.73 Å and 6 Au at 3.19 Å", "Au2": "1 Al at 2.49 Å, 7 Zn (3 at 2.65, 3 at 2.75 and 1 at 2.80 Å) and 3 Au at 3.03 Å", "Au3": "3 Al at 2.62 Å, 7 Zn (3 at 2.67, 1 at 3.02 and 3 at 3.27 Å) and 3 Au at 3.19 Å", "Zn1": "6 Au at 2.65 Å and 6 Zn at 3.19 Å", "Zn2": "7 Au (3 at 2.75, 1 at 2.80 and 3 at 3.27 Å), 3 Al at 2.87 Å and 4 Zn (1 at 3.00 and 3 at 3.19 Å)", "Zn3": "7 Au (3 at 2.67, 3 at 2.73 and 1 at 3.02 Å), 3 Al at 2.99 Å and 1 Zn at 3.00 Å", "Al": "5 Au (1 at 2.49, 3 at 2.62 and 1 at 2.68 Å) and 6 Zn (3 at 2.87 and 3 at 2.99 Å)"}, "lowest_mixture_of_other_formulas": [{"formula": "Au2Zn2Al", "space_group": "P2_1/m", "share_of_atoms": 0.833, "formation_energy_eV_per_atom": -0.313, "structure_is_from": "our own calculations"}, {"formula": "AuZn", "space_group": "P2_13", "share_of_atoms": 0.167, "formation_energy_eV_per_atom": -0.232, "structure_is_by_analogy": true}], "energy_above_that_mixture_meV_per_atom": 84}, "structure": {"cell": {"a": 4.356, "c": 36.077}, "sites": [["Au", "3a", 0, 0, 0], ["Au", "6c", 0, 0, 0.1433], ["Au", "6c", 0, 0, 0.3877], ["Zn", "3b", 0, 0, 0.5], ["Zn", "6c", 0, 0, 0.2209], ["Zn", "6c", 0, 0, 0.3039], ["Al", "6c", 0, 0, 0.0743]], "relaxed_in": "r²SCAN", "before_relaxation": {"source": "a calculated one from the Alexandria database", "space_group": "C2/m", "cell": {"a": 7.573, "b": 4.458, "c": 12.418, "beta": 102.22}, "sites": [["Au", "2a", 0, 0, 0], ["Au", "4i", 0.1395, 0, 0.4298], ["Au", "4i", 0.3859, 0, 0.1675], ["Zn", "2d", 0, 0.5, 0.5], ["Zn", "4i", 0.2314, 0, 0.6635], ["Zn", "4i", 0.3072, 0, 0.9145], ["Al", "4i", 0.0683, 0, 0.2225]]}}, "notes_on_the_results": {"notes": ["The crystal's relaxation began in space group C2/m with 12 atoms in the primitive cell, and ended within 0.03 Å of the higher symmetry of space group R-3m.", "Started from a learned potential's guess instead, DFT relaxes the crystal into another form, which isn't clearly lower.", "The AuZn in the mixture lies 10 meV per atom below a measured form, which is in space group Pm-3m (COD 1510322).", "No lower state came from starting with parallel spins."]}, "run_times": {"relaxation_and_ground_state": ["The learned potential PET-MAD, first guess at the structure, which DFT may not use (12 atoms): 18 s on 4 vCPUs (AMD EPYC).", "Our DFT code, r²SCAN single point, 4 runs (12 atoms): from 12 s (192 k-points, light settings) to 17 s (50 k-points, spin-polarised) on 4 vCPUs (AMD EPYC), summing to 58 s.", "Our DFT code, r²SCAN single point, 5 runs (12 atoms): from 6 s (192 k-points, spin-polarised, light settings) to 13 s (459 k-points) on 16 vCPUs, summing to 49 s.", "Our DFT code, r²SCAN relaxation, 6 runs (12 atoms): from 11 s (72 k-points, 8 steps) to 26 s (459 k-points, 6 steps) on 16 vCPUs (AMD EPYC), summing to 1.7 min.", "Our DFT code, r²SCAN single point with band energies (12 atoms, 243 k-points, bands at 338 k-points): 14 s on 16 vCPUs (AMD EPYC).", "Our DFT code, r²SCAN single point with density of states (12 atoms, 98 k-points, 784-point k-mesh for the density of states): 10 s on 16 vCPUs (AMD EPYC).", "Our DFT code, r²SCAN+SOC single point with density of states (12 atoms, 98 k-points, 784-point k-mesh for the density of states): 46 s on 16 vCPUs (AMD EPYC).", "Together these used 64 vCPU-minutes."]}}